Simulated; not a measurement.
{"material": "amorphous SiO₂/largely crystalline HfO₂ with an oxide layer of 75% Ce and 25% Ac", "family": "dipole layers between amorphous silica and largely crystalline hafnia", "design": {"dopant": "Ac", "codopant": "Ce", "share": 75}, "added_cations_1e14_per_cm2": {"Ac": 1.81, "Ce": 5.44}, "method": "Learned potentials made this structure. NEP89 quenched the two films, and PET-MAD relaxed them, and then, with every mass set to 25 u, melted the middle of the stack at 5000 K, held it at 3200 K for 4.5 ps, cooled it to 1400 K in 9 ps and then to 100 K, and relaxed it. r²SCAN at 500 eV (PAW, Γ point, dipole correction) then relaxed it for up to 12 steps, towards 0.12 eV/Å. Atoms tagged 0 stayed where the potentials put them, and those tagged 2 moved as one body. The undoped stacks' and crystalline oxides' values were calculated beforehand in the DFT code, with the same PAW files. A threshold shift is the vacuum step of a blank, which is the same stack with a layer of HfO₂, less this stack's.", "check_against_measurements": "This method missed its check: for six elements, differences between mean shifts were 0.32 V off, where 0.25 was allowed and predicting no change gives 0.44. That supports a large change's direction, and not its size. The other quantities are unchecked. No measured shift was compared for Ac. No measured shift was compared for Ce.", "limits": "There is no silicon channel, gate metal or fixed charge, and the layer was put at the interface by hand. The potentials have no explicit long-range electrostatics. PET-MAD's energies favour large dipoles more than r²SCAN's do, so it probably exaggerates differences between layers. The slab's free faces can set its gap. The melt's height is fixed by an assumed volume for each oxide, which the added thickness mostly repeats.", "note": "This is one small glass. Its step scatters from glass to glass by 0.6 to 1.2 V, depending on the layer, so only the mean of many is a prediction. A state's shares are as the DFT code divides it among the atoms, and another division would give other shares.", "zero_of_the_shifts": "The blank only adds HfO₂ to HfO₂, which should shift nothing, yet its vacuum step lies 0.26 ± 0.05 V from that of the stack with no layer, for an unknown cause. So the zero of these shifts is unsure by about that much, and those from the blank were mostly more negative than the measured ones.", "threshold_shift_of_all_cells_V": {"mean": -0.595, "standard_error": 0.069, "cells": 121, "mean_from_the_stack_with_no_layer": -0.328}, "r2SCAN": {"vacuum_step_hafnia_less_silica_eV": -1.804, "slab_gap_eV": 1.382, "highest_filled_state_shares": {"O": 0.94, "Si": 0.03, "Hf": 0.0, "Ce": 0.01, "Ac": 0.01}, "lowest_empty_state_shares": {"O": 0.04, "Si": 0.0, "Hf": 0.0, "Ce": 0.96, "Ac": 0.0}, "threshold_shift_V": 0.303, "largest_force_left_eV_per_angstrom": 0.064, "dopants": {"Ac": {"effective_coordination_number": 6.02, "oxygen_bond_angstrom": 2.57, "share_of_its_oxygens_on_Si": 0.55, "share_of_its_oxygens_on_Hf": 0.45}, "Ce": {"effective_coordination_number": 4.62, "oxygen_bond_angstrom": 2.229, "share_of_its_oxygens_on_Si": 0.43, "share_of_its_oxygens_on_Hf": 0.48}}, "Si_O_Si_bridges": 40, "oxygens_on_one_Si": 16, "O_O_bonds": 0}, "structure_from_the_learned_potentials": {"cell_angstrom": [10.5, 10.5, 30.0], "elements": "O Si O O O O Si O O O Si O O O Si O O Si O Si O Si O O O Si O Si Si O Si Si O O O O Si O O O O O Si O O O O O Si Si Si Si O O O O O O O O Si O O Si Si Si O O Si O Si O O Hf O Hf Hf Hf Hf O Hf O Hf Hf O O Hf O Hf O Hf O Hf O O Hf O O O Hf O Hf O O O O O O O O O O Hf O O O O O O O O O O O Hf Hf Hf O Hf O O Hf O O O O Hf O Hf O Hf O O O Ce Ac O O O O Ce Ac O O O Ce O Ce O Ce O O O O O Ce O", "tags": "01010000100110100100010101110100001000111101111011010101101111101001001111221122122112121211222211111221222112212122211112221221111212111222212111111111111111111111111", "positions_angstrom": [[2.121, 7.28, 5.394], [5.9, 7.123, 9.372], [10.264, 1.556, 8.129], [9.65, 4.571, 14.569], [2.691, 8.242, 7.883], [8.355, 8.876, 6.948], [4.831, 10.38, 6.277], [0.05, 10.174, 6.168], [8.326, 2.63, 12.975], [6.27, 8.581, 8.516], [0.687, 0.964, 6.905], [5.688, 7.359, 18.688], [1.286, 2.472, 10.148], [10.127, 7.461, 5.765], [3.228, 3.508, 14.145], [0.096, 8.623, 8.18], [5.405, 4.219, 6.543], [4.628, 7.487, 12.093], [1.073, 3.748, 7.733], [0.381, 2.865, 8.888], [3.674, 9.359, 5.699], [9.78, 4.653, 10.83], [3.021, 3.514, 5.87], [7.348, 6.754, 9.943], [0.8, 4.905, 5.41], [6.137, 3.585, 17.715], [8.782, 8.18, 11.619], [8.422, 1.083, 13.369], [0.868, 6.426, 5.977], [4.85, 3.8, 14.033], [1.425, 3.586, 6.158], [3.498, 0.993, 8.5], [4.831, 1.484, 5.803], [4.603, 10.494, 7.87], [9.416, 0.22, 12.385], [6.742, 6.724, 6.786], [9.913, 8.779, 6.718], [4.023, 2.496, 8.102], [3.301, 0.716, 10.086], [5.144, 6.045, 12.608], [6.415, 9.432, 15.22], [9.929, 6.166, 10.172], [6.857, 8.356, 7.03], [5.454, 8.682, 12.812], [3.062, 7.811, 12.293], [9.638, 3.705, 9.55], [4.871, 7.561, 10.502], [1.055, 6.288, 7.596], [1.578, 7.664, 11.628], [8.602, 6.774, 10.904], [1.317, 7.613, 8.486], [9.777, 9.127, 12.545], [0.813, 2.128, 5.755], [4.362, 0.334, 17.094], [2.126, 0.716, 7.648], [2.71, 2.916, 12.756], [5.669, 6.191, 15.117], [6.137, 9.443, 6.034], [8.41, 5.296, 11.721], [1.69, 7.404, 10.04], [5.805, 9.912, 13.767], [10.249, 3.96, 12.188], [0.59, 8.717, 16.181], [5.452, 5.758, 7.157], [8.774, 4.202, 13.221], [3.242, 7.932, 6.365], [4.287, 6.706, 6.55], [6.939, 0.414, 13.167], [4.372, 2.923, 6.559], [5.309, 5.519, 8.763], [5.752, 5.167, 13.868], [0.798, 6.616, 12.529], [2.464, 7.077, 19.013], [2.909, 4.27, 16.813], [2.514, 3.505, 22.585], [4.264, 4.919, 23.071], [4.187, 6.021, 19.313], [9.476, 3.324, 20.459], [4.263, 10.166, 23.085], [6.018, 6.031, 22.791], [5.999, 8.571, 20.459], [9.512, 3.501, 22.589], [0.763, 4.916, 23.071], [2.438, 8.502, 20.504], [7.473, 3.908, 16.919], [2.513, 0.779, 22.789], [9.566, 8.504, 20.435], [4.262, 8.792, 24.556], [0.757, 0.7, 19.089], [7.76, 3.544, 24.544], [4.114, 0.581, 19.173], [4.359, 2.127, 20.536], [9.514, 2.25, 24.173], [2.513, 8.753, 22.601], [4.26, 3.547, 24.542], [0.765, 10.165, 23.085], [7.756, 4.611, 20.928], [3.992, 5.88, 17.202], [0.588, 0.834, 16.992], [0.798, 5.855, 19.182], [2.798, 2.574, 15.456], [7.766, 4.917, 23.074], [0.763, 6.351, 24.602], [2.65, 4.926, 14.789], [4.264, 1.108, 24.601], [6.011, 3.507, 22.587], [6.011, 8.754, 22.601], [0.794, 4.644, 20.869], [9.854, 7.22, 18.702], [0.764, 1.107, 24.603], [0.766, 3.545, 24.542], [7.817, 9.882, 20.94], [2.514, 7.498, 24.18], [2.454, 9.86, 18.95], [7.769, 6.351, 24.605], [9.513, 0.774, 22.793], [6.016, 0.779, 22.791], [4.172, 9.92, 20.915], [0.772, 9.107, 11.818], [7.737, 2.093, 20.726], [0.719, 7.329, 20.771], [9.515, 6.029, 22.787], [9.512, 8.75, 22.6], [4.264, 6.352, 24.6], [6.102, 3.344, 20.576], [7.762, 10.164, 23.087], [6.014, 2.255, 24.172], [1.001, 4.987, 17.019], [2.54, 3.175, 20.472], [4.3, 4.665, 20.944], [0.726, 9.902, 20.873], [2.514, 2.255, 24.17], [6.269, 2.218, 18.645], [2.512, 6.031, 22.786], [0.757, 2.129, 20.616], [5.993, 10.097, 19.131], [7.804, 0.657, 19.249], [7.764, 1.106, 24.606], [9.515, 7.497, 24.18], [0.764, 8.792, 24.556], [6.016, 7.5, 24.182], [4.269, 7.428, 20.785], [7.759, 8.791, 24.558], [9.481, 9.88, 18.881], [5.186, 7.741, 16.381], [0.731, 6.514, 14.859], [7.835, 7.59, 16.884], [7.274, 4.723, 13.751], [9.587, 4.601, 18.86], [8.882, 1.016, 14.919], [5.93, 1.163, 16.008], [9.704, 2.981, 16.535], [2.497, 1.895, 18.8], [3.41, 8.479, 15.632], [5.904, 4.685, 18.907], [7.902, 6.259, 18.451], [7.76, 7.453, 20.32], [2.383, 10.472, 15.647], [9.612, 8.612, 14.048], [9.235, 9.472, 16.285], [7.682, 0.556, 17.16], [1.775, 0.341, 13.747], [2.648, 4.508, 18.949], [4.838, 3.275, 16.851], [4.622, 0.408, 14.284], [1.954, 1.221, 11.725], [9.467, 1.958, 18.865]]}, "structure_after_r2SCAN": {"cell_angstrom": [10.5, 10.5, 30.0], "elements": "O Si O O O O Si O O O Si O O O Si O O Si O Si O Si O O O Si O Si Si O Si Si O O O O Si O O O O O Si O O O O O Si Si Si Si O O O O O O O O Si O O Si Si Si O O Si O Si O O Hf O Hf Hf Hf Hf O Hf O Hf Hf O O Hf O Hf O Hf O Hf O O Hf O O O Hf O Hf O O O O O O O O O O Hf O O O O O O O O O O O Hf Hf Hf O Hf O O Hf O O O O Hf O Hf O Hf O O O Ce Ac O O O O Ce Ac O O O Ce O Ce O Ce O O O O O Ce O", "tags": "01010000100110100100010101110100001000111101111011010101101111101001001111221122122112121211222211111221222112212122211112221221111212111222212111111111111111111111111", "positions_angstrom": [[2.121, 7.28, 5.394], [5.879, 7.133, 9.366], [10.264, 1.556, 8.129], [9.667, 4.635, 14.487], [2.691, 8.242, 7.883], [8.355, 8.876, 6.948], [4.831, 10.38, 6.277], [0.05, 10.174, 6.168], [8.334, 2.68, 12.845], [6.27, 8.581, 8.516], [0.687, 0.964, 6.905], [5.727, 7.484, 18.627], [1.287, 2.48, 10.144], [10.127, 7.461, 5.765], [3.234, 3.588, 14.103], [0.096, 8.623, 8.18], [5.405, 4.219, 6.543], [4.621, 7.507, 12.06], [1.073, 3.748, 7.733], [0.381, 2.865, 8.888], [3.674, 9.359, 5.699], [9.789, 4.702, 10.772], [3.021, 3.514, 5.87], [7.313, 6.789, 9.983], [0.8, 4.905, 5.41], [6.165, 3.718, 17.649], [8.829, 8.252, 11.567], [8.449, 1.138, 13.237], [0.868, 6.426, 5.977], [4.864, 3.837, 13.978], [1.425, 3.586, 6.158], [3.498, 0.993, 8.5], [4.831, 1.484, 5.803], [4.603, 10.494, 7.87], [9.528, 0.31, 12.311], [6.742, 6.724, 6.786], [9.913, 8.779, 6.718], [4.023, 2.496, 8.102], [3.302, 0.724, 10.089], [5.175, 6.07, 12.548], [6.496, 9.549, 15.131], [9.9, 6.204, 10.081], [6.857, 8.356, 7.03], [5.424, 8.712, 12.803], [3.049, 7.773, 12.318], [9.634, 3.721, 9.518], [4.828, 7.601, 10.47], [1.055, 6.288, 7.596], [1.581, 7.68, 11.608], [8.614, 6.833, 10.872], [1.317, 7.613, 8.486], [9.826, 9.2, 12.48], [0.813, 2.128, 5.755], [4.388, 0.517, 17.026], [2.126, 0.716, 7.648], [2.688, 2.982, 12.734], [5.705, 6.234, 15.049], [6.137, 9.443, 6.034], [8.449, 5.361, 11.707], [1.7, 7.403, 10.033], [5.884, 9.978, 13.664], [10.274, 3.993, 12.114], [0.59, 8.867, 16.148], [5.452, 5.758, 7.157], [8.802, 4.251, 13.136], [3.242, 7.932, 6.365], [4.287, 6.706, 6.55], [7.029, 0.374, 12.943], [4.372, 2.923, 6.559], [5.309, 5.519, 8.763], [5.778, 5.197, 13.808], [0.708, 6.674, 12.467], [2.479, 7.218, 18.928], [2.946, 4.4, 16.751], [2.522, 3.652, 22.503], [4.272, 5.066, 22.989], [4.202, 6.168, 19.242], [9.484, 3.459, 20.38], [4.272, 10.313, 23.003], [6.026, 6.178, 22.709], [6.008, 8.71, 20.38], [9.521, 3.648, 22.507], [0.772, 5.063, 22.989], [2.452, 8.645, 20.417], [7.517, 4.066, 16.897], [2.522, 0.926, 22.707], [9.572, 8.642, 20.362], [4.271, 8.939, 24.474], [0.752, 0.835, 19.04], [7.768, 3.69, 24.462], [4.126, 0.73, 19.112], [4.372, 2.276, 20.455], [9.523, 2.397, 24.091], [2.521, 8.9, 22.519], [4.268, 3.694, 24.46], [0.773, 10.312, 23.003], [7.762, 4.766, 20.821], [4.038, 6.017, 17.128], [0.582, 0.938, 16.93], [0.814, 5.997, 19.102], [2.802, 2.686, 15.429], [7.774, 5.064, 22.992], [0.772, 6.498, 24.52], [2.699, 5.032, 14.724], [4.272, 1.255, 24.519], [6.019, 3.654, 22.505], [6.02, 8.901, 22.519], [0.818, 4.79, 20.785], [9.844, 7.346, 18.653], [0.773, 1.254, 24.521], [0.775, 3.692, 24.46], [7.826, 10.03, 20.859], [2.522, 7.645, 24.098], [2.469, 10.002, 18.849], [7.778, 6.498, 24.523], [9.522, 0.921, 22.712], [6.024, 0.926, 22.709], [4.17, 10.07, 20.835], [0.835, 9.159, 11.793], [7.743, 2.234, 20.661], [0.738, 7.476, 20.694], [9.523, 6.176, 22.705], [9.52, 8.897, 22.518], [4.272, 6.499, 24.518], [6.109, 3.481, 20.501], [7.771, 10.311, 23.005], [6.022, 2.402, 24.09], [1.033, 5.126, 16.955], [2.548, 3.322, 20.398], [4.31, 4.813, 20.867], [0.733, 10.049, 20.782], [2.523, 2.402, 24.088], [6.288, 2.355, 18.577], [2.521, 6.178, 22.704], [0.764, 2.274, 20.548], [5.995, 10.236, 19.061], [7.812, 0.796, 19.18], [7.772, 1.252, 24.524], [9.524, 7.644, 24.098], [0.772, 8.939, 24.474], [6.024, 7.647, 24.1], [4.277, 7.576, 20.708], [7.767, 8.938, 24.476], [9.47, 10.01, 18.798], [5.265, 7.822, 16.298], [0.751, 6.626, 14.813], [7.844, 7.712, 16.82], [7.287, 4.727, 13.696], [9.607, 4.737, 18.788], [8.821, 1.079, 14.817], [5.928, 1.294, 15.899], [9.763, 3.105, 16.454], [2.496, 2.03, 18.731], [3.48, 8.643, 15.632], [5.902, 4.817, 18.827], [7.92, 6.355, 18.429], [7.77, 7.594, 20.27], [2.345, 10.546, 15.71], [9.628, 8.734, 14.001], [9.191, 9.591, 16.192], [7.652, 0.681, 17.076], [1.779, 0.424, 13.798], [2.681, 4.645, 18.869], [4.879, 3.401, 16.767], [4.742, 0.54, 14.171], [1.972, 1.25, 11.724], [9.474, 2.084, 18.801]]}, "run_times": ["melt and quench of 2 cells with the learned potential PET-MAD, 64 runs (167 atoms): 2,176 to 5,663 s each on 4 vCPUs (AMD EPYC, Intel Xeon).", "r²SCAN relaxation, 126 runs (167 atoms): 623 to 8,731 s each on 16 vCPUs (AMD EPYC, Intel Xeon).", "HSE06 single point, 4 runs (167 atoms): 1,169 to 1,828 s each on 16 vCPUs (AMD EPYC, Intel Xeon).", "r²SCAN relaxation, with no result as it passed its time limit: 21,604 s on 16 vCPUs (Intel Xeon)."]}